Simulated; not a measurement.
{"formula": "Y4AuC2", "space_group": "Cmcm", "property": "electric field gradients and quadrupole couplings", "method": {"name": "r²SCAN", "program": "dft", "known_error": "These runs use the DFT code's usual PAW data, as the ground state did."}, "notes": ["The gradients are for atoms at rest. Vzz is the tensor's principal value of largest size. A coupling is the size of eQVzz/h, for the isotope's tabulated quadrupole moment Q (Stone, IAEA, INDC(NDS)-0833, 2021). A site's number counts its element's sites in the structure's order.", "Spin–orbit coupling is left out, which can move the gradients at and beside Au. In our tests it moved some heavy elements' by next to nothing, and Bi's in Bi₂Se₃ by over half.", "The gradients are those of the magnetic state, whose order, uneven filling of the orbitals or slight distortion can give a site a gradient or an asymmetry that the structure's symmetry forbids. Where it makes a site's atoms differ, the largest is given. An NQR line leaves out the hyperfine field of that order, which would split it.", "The remaining notes are on the crystal's structure and ground state.", "r²SCAN can give a metal moments that are too large, or that the real one lacks, and can choose the wrong order."], "caution": "Some of these results are doubtful; see the notes after them.", "structure": {"cell": {"a": 3.694, "b": 12.224, "c": 12.95}, "sites": [["Y", "4a", 0, 0, 0], ["Y", "4c", 0, 0.4289, 0.25], ["Y", "8f", 0, 0.2644, 0.6041], ["Au", "4c", 0, 0.1129, 0.25], ["C", "8f", 0, 0.3645, 0.0616]], "relaxed_in": "r²SCAN", "starting_structure": "a calculated one from the Alexandria database"}, "values": {"sites": {"Y1": {"Vzz_1e21_V_per_m2": 17.1, "asymmetry": 0.05}, "Y2": {"Vzz_1e21_V_per_m2": -15.4, "asymmetry": 0.28}, "Y3": {"Vzz_1e21_V_per_m2": -2.17, "asymmetry": 0.56}, "Au": {"Vzz_1e21_V_per_m2": -14.2, "asymmetry": 0.84, "Vzz_axis": "along c", "isotope": "197Au", "quadrupole_coupling_size_MHz": 188, "highest_NQR_line_MHz": 105}, "C": {"Vzz_1e21_V_per_m2": -0.35, "asymmetry": 0.91}}}, "ground_state": {"method": "r²SCAN", "program": "dft", "energy_above_hull_meV_per_atom": 62, "magnetic_order": "antiferromagnetic", "kind_of_order_is_decided_in_this_method": false}, "notes_on_the_results": {"notes": ["At Au, a coarser mesh of k-points changes the gradient by 11%.", "By Löwdin's projections in the DFT code, Au's d orbitals hold 9.59 electrons, and dxy + dx²−y² − (dxz + dyz)/2 − dz² is −0.01, with z along the axis of Vzz. These counts move charge from anions to cations, so they compare only between sites with like neighbours, and to about 0.03 electron. A positive imbalance makes Vzz more positive, but uneven p orbitals, which aren't counted, often outweigh it.", "The gradient at Au is less sure than the known error says. Those of linear gold(I) were 11 to 38% too small, and those of square-planar gold(III) up to 1.9 mm/s off, most of all where the measured one is near zero.", "At Y1, Y2, Y3 and C, a coarser mesh of k-points may change the gradient by up to a quarter, or by 0.04 × 10²¹ V/m² where it is small.", "Where the asymmetry is near 1, Vzz's sign and axis say little.", "The remaining notes are on the crystal's structure and ground state.", "The magnetic order is undecided, since the lowest states are too close to rank with confidence."]}, "run_times": {"this_property": ["r²SCAN single point with electric field gradients (28 atoms, 180 k-points, spin-polarised): 1.8 min on 16 vCPUs (Intel Xeon).", "r²SCAN single point with electric field gradients on a coarser k-mesh as a check (28 atoms, 108 k-points, spin-polarised): 2.0 min on 16 vCPUs (Intel Xeon).", "r²SCAN single point (28 atoms, 162 k-points, spin-polarised): 3.2 min on 16 vCPUs (AMD EPYC).", "Together these used 1.9 vCPU-hours."]}}